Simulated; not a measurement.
{"formula": "Hf7Bi", "space_group": "I4/mmm", "property": "Bader charges", "method": {"name": "r²SCAN, with Bader's analysis of the density", "program": "our DFT code", "known_error": "In our tests on over 100 crystals, our DFT code's and VASP's mean charges of an element differed by 0.01 e in the median, and by about 0.3 e at most, in perchlorates, where our DFT code's match a calculation with all the electrons."}, "notes": ["Sites are numbered by element in the order of the structure's list, and are given only where an element's atoms differ by 0.05 e or more.", "A Bader charge is not an oxidation state: in a salt it's usually smaller, and in an alloy it also counts how the atoms share the space.", "Our own script averages the atoms' charges, and gives any maximum of the density on a bond between two like atoms of a non-metal or metalloid to those atoms.", "Electrons between the atoms, as in an electride, count as an atom's unless the density has a maximum there.", "The values leave out spin–orbit coupling."], "values": {"mean_charges_e": {"Hf": 0.2, "Bi": -1.4}, "charges_of_unlike_sites_e": {"Hf1": 0.34, "Hf2": 0.32, "Hf3": 0.1}, "mean_basin_volumes_Å3": {"Hf": 21.4, "Bi": 31.3}}, "structure": {"cell": {"a": 4.392, "c": 18.742}, "sites": [["Hf", "2a", 0, 0, 0], ["Hf", "4e", 0, 0, 0.2524], ["Hf", "8g", 0, 0.5, 0.13], ["Bi", "2b", 0, 0, 0.5]], "relaxed_in": "r²SCAN", "starting_structure": "a calculated one from the Alexandria database"}, "ground_state": {"method": "r²SCAN", "program": "our DFT code", "energy_above_hull_meV_per_atom": 57, "magnetic_order": "none"}, "run_times": {"this_property": ["Our DFT code, r²SCAN single point with Bader charges (8 atoms, 512 k-points): 62 s on 4 vCPUs (Intel Xeon)."]}}